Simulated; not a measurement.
{"formula": "CdZnO2", "space_group": "P3m1", "property": "second-order optical susceptibility", "method": {"name": "r²SCAN perturbation theory to third order, for the electrons at low frequency with the ions held", "program": "The DFT code, with our own scripts for the figures over directions", "known_error": "The error of these figures isn't known, since our tests against measurement counted no such run."}, "notes": ["The response has local fields but no excitons, and keeps r²SCAN's own gap, which is about 0.4 eV on its k-mesh, though a mesh can miss the band edges.", "r²SCAN can make the gap of an oxide of Zn far too narrow and the electrons' response too large, as in our tests it made ZnO's d₃₃ three times what Zu et al. (arXiv:2304.14532) measured.", "The remaining notes are on the crystal's structure and ground state.", "The gap of an oxide of Zn, Cd, In or tetravalent Sn in r²SCAN is often half the real one."], "caution": "Some of these results are doubtful; see the notes after them.", "values": {"powder_d_pm_per_V": null, "largest_d_with_pump_and_harmonic_polarised_alike_pm_per_V": null}, "structure": {"cell": {"a": 3.381, "c": 5.623}, "sites": [["Cd", "1a", 0, 0, 0], ["Zn", "1b", "1/3", "2/3", 0.4928], ["O", "1a", 0, 0, 0.391], ["O", "1b", "1/3", "2/3", 0.8371]], "relaxed_in": "r²SCAN", "starting_structure": "a calculated one from the Materials Project"}, "ground_state": {"method": "r²SCAN", "program": "dft", "energy_above_hull_meV_per_atom": 92, "magnetic_order": "none"}, "notes_on_the_results": {"notes": ["This run failed a check, so its figures are only in these notes, as calculated, and aren't given as values. In r²SCAN the least direct gap is only 0.43 eV, under our limit of 0.7 eV, below which a response of third order depends strongly on the gap, and may not be converged.", "d = χ⁽²⁾/2 in pm/V, with x along a and z along c: d₃₁ = +70.2, d₃₃ = −56.0, d₂₂ = −12.6, and symmetry gives the rest.", "Kurtz and Perry's root mean square over orientations, as for a powder, is 66.4 pm/V. With the pump and its harmonic polarised alike, d reaches 80.2 pm/V, at θ = 60° from z and φ = 30° from x.", "The electrons' refractive index at low frequency is 2.449 for light polarised across c and 2.476 along it. Miller's ratio, the powder's d over the cube of the mean susceptibility of 5.04, is 0.519 pm/V.", "The remaining notes are on the crystal's structure and ground state.", "Another structure of this formula, one from Alexandria in space group Pna2_1, lies 51 meV per atom below the crystal."]}, "run_times": {"this_property": ["r²SCAN DFPT Raman tensors and χ⁽²⁾ with their ground state (4 atoms, 196 k-points, 2,025-point k-mesh for the density and further k-points of its own for the field's response): 1.7 min on 16 vCPUs (AMD EPYC)."]}}